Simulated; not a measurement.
{"formula": "Nb2FeAl3", "space_group": "P6_3/mmc", "property": "orbital make-up of the electronic states", "method": {"name": "r²SCAN, with Löwdin's projections of the states", "program": "our DFT code", "known_error": "In our tests on 61 crystals, our DFT code and VASP agreed within 0.05 eV on a centre and 1 point on a share nine times in ten, but another choice of orbitals often changes a share by 10 to 60% of itself, and typically moves a centre by 0.1 eV, or by 0.3 for an early metal's d and 0.7 for a metal's p."}, "notes": ["Our DFT code projects the states on free atoms' orbitals, made orthogonal by Löwdin's method, and our own script averages over energy, so counts and shares are approximate.", "A shell's centre is the mean energy of the middle 80% of its filled states, over all its element's atoms, and its marks are the means around their 10% and 90% points. Its count includes its share of the bonds, so a formally empty shell has one too.", "Energies are from the Fermi level, and states are counted down to −12 eV, or −17 for Nb 4d and Al 3p. A shell may have gaps between its marks, so its centre is a mean and needn't be a level. Weight in a distant band can pull a mark far out, and the centre too.", "Densities of states are of both spins, and are converged to about 5%, except beside narrow peaks and in dips. Those at the Fermi level are averaged over about 0.1 eV, so beside a steep edge they take in its tail.", "The rest of the states lies in shells that aren't named, such as most elements' outer s, or in no orbital, as between the atoms. Most metals' empty p shells aren't projected on, so their neighbours' counts and shares take in part of that weight.", "The remaining notes are on the crystal's structure and ground state.", "r²SCAN can give a metal moments that are too large, or that the real one lacks, and can choose the wrong order."], "structure": {"cell": {"a": 5.098, "c": 8.051}, "sites": [["Nb", "4f", "1/3", "2/3", 0.0665], ["Fe", "2a", 0, 0, 0], ["Al", "6h", 0.8325, 0.665, 0.25]], "relaxed_in": "r²SCAN", "starting_structure": "a calculated one from the Alexandria database"}, "values": {"filled_shells": {"Nb 4d": {"electrons_per_atom": 4.3, "centre_eV": -1.89, "lower_mark_eV": -4.7, "upper_mark_eV": -0.6}, "Fe 3d": {"electrons_per_atom": 6.8, "centre_eV": -2.35, "lower_mark_eV": -3.9, "upper_mark_eV": -0.6}, "Al 3p": {"electrons_per_atom": 2.3, "centre_eV": -3.6, "lower_mark_eV": -7.5, "upper_mark_eV": -1.1}}, "states_at_the_fermi_level_per_eV_per_atom": 0.34, "mean_states_per_eV_per_atom_in_ranges_from_the_fermi_level": {"−1.5 to 0 eV": 0.84, "−0.3 to 0 eV": 0.34, "0 to 0.3 eV": 0.45, "0 to 1.5 eV": 0.52}, "shares_at_the_fermi_level_percent": {"Nb 4d": 50, "Fe 3d": 27, "Al 3p": 15, "the rest": 7}, "states_at_the_fermi_level_per_eV_per_atom_of_its_element": {"Nb 4d": 0.51, "Fe 3d": 0.55, "Al 3p": 0.1}}, "ground_state": {"method": "r²SCAN", "program": "our DFT code", "energy_above_hull_meV_per_atom": 0, "magnetic_order": "antiferromagnetic"}, "notes_on_the_results": {"notes": ["Within 1.5 eV of the Fermi level the density of states, per eV and atom and averaged over about 0.1 eV, is highest (1.66) at −0.95 eV. It stays above half of that from −1.43 to −0.78 eV. Within 1.5 eV of the Fermi level it is lowest (0.31) at −0.05 eV."]}, "run_times": {"this_property": ["Our DFT code, r²SCAN single point with density of states (12 atoms, 320 k-points, 1,800-point k-mesh for the density of states, spin-polarised): 41 s on 16 vCPUs (AMD EPYC)."]}}